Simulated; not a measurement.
{"material": "ReB₂ on 4H-SiC(000-1)", "family": "contacts to silicon carbide", "design": {"semiconductor": "4H-SiC", "face": "(000-1)", "contact": "ReB2"}, "name": "ReB₂ on 4H-SiC(000-1)", "semiconductor": "4H-SiC", "semiconductor_face": "(000-1)", "contact": "ReB2", "contact_structure": "relaxed from COD 2310090", "contact_space_group": "P6_3/mmc", "spin": "none, so any magnetic order is left out", "terminating_element": null, "segregated_element": null, "method": "Periodic cells of alternating semiconductor and contact, each with two interfaces and its own orientation of the contact, which takes the strain. The learned potential PET-MAD chose each cell's endings and arrangement. Our DFT code then relaxed all but the semiconductor's middle in r²SCAN (PAW, 480 eV). A barrier joins r²SCAN's Fermi level to the bulk's HSE06 band edges through the electrostatic potential in that middle, with spin–orbit coupling in the valence edge. It is the named face's, and the interface energy is the mean of that face's and the opposite one's. The interface energy is against the bulk semiconductor and the strained contact, whose strain energy is the learned potential's, at the chemical potentials given, which are in the middle of any range that is left free, and against the pure element for any added atoms. That with no reservoir has each cell at the potentials that favour it least, of those that the two crystals allow. A relaxation has settled once its forces are under 0.12 eV/Å and the next step promises under 0.03 eV, or once they are under 0.35 eV/Å and two steps have gained under 0.03 eV.", "check_against_measurements": {"summary": "This method failed its comparison with measurements on such contacts. Against 8 published barriers of cleanly laid or reacted contacts on bare 6H-SiC, it was 0.39 eV off (root mean square), and 0.18 eV too high on average. Seven more, on oxygen-covered 3C-SiC, were 0.71 eV too low. Over all 15, the difference between two contacts was 0.51 eV off, which is worse than the 0.41 eV of predicting none, and had the right sign in only 12 of 23 pairs that differ by 0.2 eV or more. Most compounds, and interface energies, are unchecked. The calculated gaps are 0.11 to 0.14 eV under the measured ones in Hara's thesis (Kyoto University). So these values are this method's, and aren't known to be a real contact's.", "properties": {}}, "notes": ["with one cell, the barrier is that of the arrangement found, and another search could give a different one", "on this polar face the barrier is rough, as the potential's slope in the semiconductor's middle is followed in a straight line to the face", "every interface is clean and at 0 K; the search lets the outer 3 to 4 Å of each crystal mix, which for a reactive metal can take up most or all of the contact, as that may be only 11 Å thick", "the search is short and can miss the lowest arrangement, and the barriers have no image lowering or band bending", "the k-mesh is shifted to leave out the zone's centre, so states at a band's very edge aren't sampled; a negative barrier means that the Fermi level lies in the band, and its size is rough", "VASP supplied the band edges' small steps from the k-mesh to the true extrema, and the spin–orbit shift", "the search could add or remove outer atoms, so the element that meets the contact needn't be the one that usually ends this face"], "electron_barrier_eV": 1.05, "hole_barrier_eV": 2.09, "hse06_band_gap_eV": 3.14, "interface_energy_J_per_m2": 2.03, "interface_energy_with_no_reservoir_J_per_m2": 3.05, "values_are": "means over the cells", "cells_without_a_result": 0, "barrier_standard_error_eV": 0.27, "barrier_standard_error_is": "from the 0.27 eV by which such a contact's cells usually scatter", "chemical_potentials_against_the_elements_eV": {"Si": -0.36, "C": -0.36, "Re": -0.69, "B": -0.34}, "cells": [{"contact_face": "(0001)", "contact_strains_percent": [5.9, 5.9], "area_angstrom2": 24.6, "formula": "C24B18Re12Si27", "electron_barrier_eV": 1.05, "hole_barrier_eV": 2.09, "interface_energy_J_per_m2": 2.03, "rough_electron_barrier_at_the_opposite_face_eV": 0.24, "k_mesh": [6, 6, 1], "largest_force_eV_per_angstrom": 0.112, "relaxation_settled": true, "thickest_mixed_layer_angstrom": 0.0, "contact_atoms": 30, "contact_atoms_over_3.6_angstrom_from_the_semiconductors": 18, "structure_from_the_learned_potential": {"lattice_angstrom": [[4.614, 2.664, 0.0], [-4.614, 2.664, 0.0], [1.529, -0.901, 34.677]], "species": ["B", "B", "B", "B", "B", "B", "Re", "Re", "Re", "Si", "Si", "Si", "C", "C", "C", "Si", "Si", "Si", "C", "C", "C", "Si", "Si", "Si", "C", "C", "C", "Si", "Si", "Si", "C", "C", "C", "Si", "Si", "Si", "C", "C", "C", "Si", "Si", "Si", "C", "C", "C", "Si", "Si", "Si", "C", "C", "C", "Si", "Si", "Si", "C", "C", "C", "Si", "Si", "Si", "Re", "Re", "Re", "B", "B", "B", "B", "B", "B", "Re", "Re", "Re", "B", "B", "B", "B", "B", "B", "Re", "Re", "Re"], "cartesian_positions_angstrom": [[-3.075, 3.557, -14.404], [0.0, 3.557, -14.404], [3.076, 3.557, -14.404], [-1.538, 2.67, -13.641], [-0.001, 5.333, -13.641], [1.537, 2.67, -13.641], [-3.076, 3.557, -12.208], [-0.0, 3.557, -12.208], [3.075, 3.557, -12.208], [-1.538, 2.667, -10.369], [1.537, 2.666, -10.369], [-4.614, 2.667, -10.369], [-0.002, 3.554, -9.756], [3.074, 3.555, -9.756], [-3.077, 3.554, -9.755], [-1.536, 0.892, -7.861], [0.001, 3.556, -7.861], [-3.075, 3.555, -7.86], [-3.075, 1.779, -7.262], [-1.538, 4.443, -7.262], [0.001, 1.78, -7.262], [-0.0, 1.778, -5.347], [1.537, 4.441, -5.347], [-1.54, 4.441, -5.347], [1.537, 0.888, -4.731], [-1.538, 0.889, -4.731], [-0.001, 3.554, -4.731], [1.538, 0.888, -2.832], [-1.538, 0.888, -2.832], [0.0, 3.552, -2.832], [-1.538, 2.664, -2.209], [0.0, 0.0, -2.209], [1.538, 2.664, -2.209], [-1.538, 2.664, -0.315], [0.0, 0.0, -0.315], [1.538, 2.664, -0.315], [1.538, 0.888, 0.315], [-1.538, 0.888, 0.315], [0.0, 3.552, 0.315], [1.538, 0.888, 2.203], [-1.538, 0.888, 2.203], [0.0, 3.552, 2.203], [0.0, 1.776, 2.826], [1.538, 4.44, 2.826], [-1.538, 4.44, 2.826], [0.0, 1.776, 4.714], [1.538, 4.44, 4.714], [-1.538, 4.439, 4.714], [1.538, 0.888, 5.357], [-1.538, 0.888, 5.357], [0.0, 3.551, 5.357], [1.537, 0.885, 7.234], [0.001, 3.549, 7.233], [-1.538, 0.885, 7.233], [-1.537, 2.661, 7.863], [1.538, 2.66, 7.865], [-0.0, -0.003, 7.865], [-1.54, 2.662, 9.732], [1.536, 2.661, 9.732], [-0.002, -0.002, 9.732], [3.074, 1.774, 11.399], [-0.002, 1.774, 11.399], [-3.078, 1.774, 11.399], [-0.004, -0.001, 12.875], [1.534, 2.662, 12.875], [-1.542, 2.662, 12.875], [3.07, 1.774, 13.622], [-3.082, 1.774, 13.622], [-0.006, 1.774, 13.622], [1.532, 2.661, 15.106], [-1.544, 2.661, 15.106], [-0.006, -0.003, 15.106], [3.069, 1.771, 16.581], [-0.007, 1.771, 16.581], [-3.083, 1.771, 16.581], [1.529, 2.658, 17.323], [-1.546, 2.658, 17.323], [4.605, 2.658, 17.323], [3.069, 1.769, 18.806], [-0.007, 1.769, 18.806], [-3.083, 1.769, 18.806]]}, "structure_relaxed_in_r2scan": {"lattice_angstrom": [[4.614, 2.664, 0.0], [-4.614, 2.664, 0.0], [1.534, -0.891, 34.618]], "species": ["B", "B", "B", "B", "B", "B", "Re", "Re", "Re", "Si", "Si", "Si", "C", "C", "C", "Si", "Si", "Si", "C", "C", "C", "Si", "Si", "Si", "C", "C", "C", "Si", "Si", "Si", "C", "C", "C", "Si", "Si", "Si", "C", "C", "C", "Si", "Si", "Si", "C", "C", "C", "Si", "Si", "Si", "C", "C", "C", "Si", "Si", "Si", "C", "C", "C", "Si", "Si", "Si", "Re", "Re", "Re", "B", "B", "B", "B", "B", "B", "Re", "Re", "Re", "B", "B", "B", "B", "B", "B", "Re", "Re", "Re"], "cartesian_positions_angstrom": [[-3.075, 3.556, -14.408], [0.001, 3.556, -14.409], [3.077, 3.556, -14.409], [-1.537, 2.668, -13.648], [0.001, 5.332, -13.648], [1.539, 2.668, -13.648], [-3.075, 3.556, -12.2], [0.001, 3.556, -12.2], [3.077, 3.556, -12.2], [-1.538, 2.667, -10.377], [1.538, 2.667, -10.377], [-4.613, 2.667, -10.377], [0.0, 3.554, -9.737], [3.076, 3.554, -9.737], [-3.075, 3.554, -9.736], [-1.537, 0.89, -7.866], [0.001, 3.554, -7.866], [-3.075, 3.554, -7.866], [-3.075, 1.778, -7.253], [-1.537, 4.442, -7.253], [0.001, 1.778, -7.253], [0.001, 1.777, -5.352], [1.537, 4.441, -5.352], [-1.538, 4.441, -5.352], [1.538, 0.888, -4.726], [-1.538, 0.89, -4.726], [-0.001, 3.552, -4.726], [1.538, 0.888, -2.832], [-1.538, 0.888, -2.832], [0.0, 3.552, -2.832], [-1.538, 2.664, -2.209], [0.0, 0.0, -2.209], [1.538, 2.664, -2.209], [-1.538, 2.664, -0.315], [0.0, 0.0, -0.315], [1.538, 2.664, -0.315], [1.538, 0.888, 0.315], [-1.538, 0.888, 0.315], [0.0, 3.552, 0.315], [1.538, 0.888, 2.203], [-1.538, 0.888, 2.203], [0.0, 3.552, 2.203], [0.0, 1.776, 2.826], [1.538, 4.44, 2.826], [-1.538, 4.44, 2.826], [-0.001, 1.776, 4.723], [1.537, 4.441, 4.723], [-1.538, 4.44, 4.723], [1.537, 0.889, 5.352], [-1.539, 0.889, 5.352], [-0.0, 3.552, 5.352], [1.537, 0.89, 7.244], [-0.001, 3.554, 7.243], [-1.539, 0.89, 7.244], [-1.539, 2.666, 7.862], [1.537, 2.665, 7.862], [-0.001, 0.002, 7.862], [-1.54, 2.666, 9.746], [1.536, 2.666, 9.746], [-0.002, 0.002, 9.746], [3.074, 1.777, 11.404], [-0.002, 1.777, 11.404], [-3.078, 1.777, 11.404], [-0.002, 0.0, 12.888], [1.536, 2.664, 12.888], [-1.54, 2.664, 12.888], [3.074, 1.775, 13.628], [-3.078, 1.775, 13.628], [-0.002, 1.775, 13.628], [1.536, 2.663, 15.08], [-1.54, 2.663, 15.08], [-0.002, -0.001, 15.08], [3.073, 1.775, 16.563], [-0.002, 1.775, 16.563], [-3.078, 1.775, 16.563], [1.535, 2.663, 17.277], [-1.54, 2.663, 17.277], [4.611, 2.663, 17.277], [3.073, 1.777, 18.784], [-0.002, 1.777, 18.784], [-3.078, 1.777, 18.784]]}}], "notes_on_the_results": {"notes": ["the search could add or remove atoms at the chemical potentials given, as if from a reservoir, and the interface energy includes what that gained; had the two crystals been their only source, with pure elements left over, the same cells would give 3.05 J/m², or less if those elements reacted in turn"]}, "run_times": ["structure search with the learned potential PET-MAD, 3 runs (81 to 251 atoms): 502 to 1,257 s each on 16 vCPUs (AMD EPYC).", "r²SCAN relaxation in our DFT code (81 atoms): 62 s on 16 vCPUs (AMD EPYC).", "r²SCAN single point in our DFT code (81 atoms): 213 s on 16 vCPUs (Intel Xeon)."]}